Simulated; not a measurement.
{"formula": "Ca2BiIrO6", "space_group": "P2_1/c", "property": "electric field gradients and quadrupole couplings", "method": {"name": "r²SCAN", "program": "dft", "known_error": "These runs use the DFT code's usual PAW data, as the ground state did."}, "notes": ["Spin–orbit coupling is left out, which can move the gradients at and beside Bi and Ir. In our tests it moved some heavy elements' by next to nothing, and Bi's in Bi₂Se₃ by over half.", "The gradients are those of the magnetic state, whose order, uneven filling of the orbitals or slight distortion can give a site a gradient or an asymmetry that the structure's symmetry forbids. Where it makes a site's atoms differ, the largest is given. An NQR line leaves out the hyperfine field of that order, which would split it.", "The gradient at Ir depends on how its open d shell is filled, which spin–orbit coupling, left out here, can change. In our tests on four salts of Fe with nearly degenerate d orbitals, the splittings were mostly 1.6 to 3 times too large.", "The remaining notes are on the crystal's structure and ground state.", "Without a U, r²SCAN can turn an insulating oxide or halide with moments into a metal.", "The magnetic orders were compared without spin–orbit coupling, which is strong on Ir, and can change which is lowest.", "r²SCAN can give a metal moments that are too large, or that the real one lacks, and can choose the wrong order."], "caution": "Some of these results are doubtful; see the notes after them.", "values": {"sites": {"Ca": {"Vzz_1e21_V_per_m2": -2.95, "asymmetry": 0.65, "isotope": "43Ca", "quadrupole_coupling_size_MHz": 2.91, "highest_NQR_line_MHz": 0.596}, "Bi": {"Vzz_1e21_V_per_m2": 8.75, "asymmetry": 0.62, "Vzz_axis": "at 58° to its shortest bond (to O)", "isotope": "209Bi", "quadrupole_coupling_size_MHz": 89.3, "highest_NQR_line_MHz": 14.4}, "Ir": {"Vzz_1e21_V_per_m2": 15.7, "asymmetry": 1.0, "isotope": "191Ir", "quadrupole_coupling_size_MHz": 310, "highest_NQR_line_MHz": 179}, "O1": {"Vzz_1e21_V_per_m2": 8.29, "asymmetry": 0.28, "isotope": "17O", "quadrupole_coupling_size_MHz": 5.13, "highest_NQR_line_MHz": 1.52}, "O2": {"Vzz_1e21_V_per_m2": 8.66, "asymmetry": 0.25, "isotope": "17O", "quadrupole_coupling_size_MHz": 5.36, "highest_NQR_line_MHz": 1.59}, "O3": {"Vzz_1e21_V_per_m2": 9.27, "asymmetry": 0.23, "isotope": "17O", "quadrupole_coupling_size_MHz": 5.74, "highest_NQR_line_MHz": 1.7}}}, "structure": {"cell": {"a": 5.566, "b": 5.902, "c": 9.721, "beta": 124.22}, "sites": [["Ca", "4e", 0.2705, 0.0628, 0.7479], ["Bi", "2a", 0, 0, 0], ["Ir", "2d", 0.5, 0, 0.5], ["O", "4e", 0.1507, 0.0585, 0.276], ["O", "4e", 0.2714, 0.6793, 0.0586], ["O", "4e", 0.4042, 0.218, 0.0753]], "relaxed_in": "r²SCAN", "starting_structure": "a calculated one from the Alexandria database"}, "ground_state": {"method": "r²SCAN", "program": "dft", "energy_above_hull_meV_per_atom": 75, "magnetic_order": "antiferromagnetic"}, "notes_on_the_results": {"notes": ["The gradients are for atoms at rest. Vzz is the tensor's principal value of largest size. A coupling is the size of eQVzz/h, for the isotope's tabulated quadrupole moment Q (Stone, IAEA, INDC(NDS)-0833, 2021, and for Bi arXiv:2503.19488). A site's number counts its element's sites in the structure's order.", "By Löwdin's projections in the DFT code, Bi's p orbital along the axis of Vzz holds 0.53 electrons, and the two across it 0.56 each on average. These counts move charge from anions to cations, so they compare only between sites with like neighbours, and to about 0.03 electron. In our tests an imbalance of under 0.2 electron followed the gradient poorly.", "The gradient at Ir is less sure than the known error says.", "At Ca, Ir, O1, O2 and O3, a coarser mesh of k-points may change the gradient by up to a quarter, or by 0.04 × 10²¹ V/m² where it is small.", "Where the asymmetry is near 1, Vzz's sign and axis say little."]}, "run_times": {"this_property": ["r²SCAN single point with electric field gradients (20 atoms, 720 k-points, spin-polarised): 3.7 min on 16 vCPUs (Intel Xeon).", "r²SCAN single point with electric field gradients on a coarser k-mesh as a check (20 atoms, 350 k-points, spin-polarised): 9.0 min on 16 vCPUs (Intel Xeon).", "r²SCAN single point (20 atoms, 350 k-points, spin-polarised): 3.2 min on 16 vCPUs (AMD EPYC).", "Together these used 4.2 vCPU-hours."]}}